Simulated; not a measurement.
{"film": "amorphous Ga₂O₃", "defect": "one added H", "method": "Plane-wave PAW DFT in VASP 6.6.1, with the potentials In_d, Ga_d_GW, Zn, O and H, at 450 eV, in a periodic amorphous cell of about 72 metal atoms, made self-consistent at the one k-point (¼, ¼, ¼). Each run begins with a rough one in PBEsol, which in a charged cell gives a BRMIX warning, as it starts from neutral atoms. Every run is a single point at a structure that r²SCAN relaxed in our DFT code, in a cell that a learned potential had quenched. A defect's structure is a minimum from a search about one site. It needn't be the lowest there, nor its charge the stable one. The cell has one defect for about 100 O, and a uniform background cancels any charge. Its O are matched to the perfect film's by the least movement, which also names any vacant site, and a distance from the defect is from the nearest of that site and its H. r²SCAN and LAK are meta-GGAs, and HSE06 is a screened hybrid. A shift is a core electron's binding energy, as XPS sees it, less its element's mean in the perfect cell. An initial-state shift has no hole, and is that of the depth of r²SCAN's 1s level, for the metals too. A shift with the hole comes from the cost in total energy of taking an electron from one atom's O 1s, In 3d, Ga 2p or Zn 2p shell and out of the cell, while the valence electrons relax, without spin, and the atoms and the other core electrons are held. That cost less the 1s level's depth is set against its mean over eight O, or two atoms of that metal, drawn at random from the perfect cell, and the difference is added to the initial-state shift. A defect's cell is aligned with the perfect one on the levels of the half of the atoms that lie furthest from the defect. The atoms described are any hydroxyl's O, the nearest metal to any H on metal and, where electrons are trapped, the nearby metal or pair of metals whose spheres gain most s electrons in r²SCAN. Beside an H, those must also match the metals that hold the electrons in our DFT code. If that leaves no O or no metal, the most changed one is added, which is that within 4 Å whose 1s level the defect moves most, up or down. In, Ga and Zn count as bonded to O within 2.65, 2.35 and 2.5 Å, and to H within 2.45, 2.2 and 2.25, and H to O within 1.3.", "film's_making": "The film is modelled by 8 cubic, periodic and stoichiometric cells of 180 atoms, with no surface and no hydrogen of their own. A learned potential cooled each from a melt, at 10 K/ps from 1,900 to 700 K, at no pressure. r²SCAN relaxed the cells to zero pressure, though a cube keeps a shear stress of about 1 GPa, and aged them: it put a vacancy (neutral, and +2) or a proton at each O, or a hydride beside each metal atom, relaxed, undid that and relaxed again, and kept any form that was over 0.04 eV lower with no O–O or metal–metal bond. A wider search can still find lower ones. A sputtered or ALD film isn't made so, and its structure may differ.", "known_errors": "An initial-state shift can have the wrong sign beside a defect: in our first 450 or so defects, r²SCAN's hole added 0.4 to 1.0 eV at a hydroxyl, and took 0.3 to 1.0 eV from a metal with trapped electrons, 0.2 ± 0.1 from a hydride's metal and 0.1 ± 0.2 from an O beside a vacancy. Beside a charged defect that was alone, with no free carriers, the shifts would be roughly 0.2 eV higher for each positive charge and lower for each negative one, which can be 100% of them, and that isn't added. The few drawn atoms leave the zero of the shifts with a hole unsure by about 0.04 eV, or 8% of a shift of 0.5 eV. In five defects' cells, a cutoff of 600 eV or four k-points moved r²SCAN's shifts by at most 0.01 eV, or 2% of their mean size. Between gases, such shifts were within about 5% of those of PySCF with all electrons, though each metal had only two or three gases. No larger cell was tried, and no second code has repeated a film.", "lab_check": "Against hydroxyls' measured O 1s shifts in eight crystalline hydroxides and oxyhydroxides, r²SCAN's were 14% (0.16 eV) off on average, mostly too small, which passes our bar of 25%. LAK's and HSE06's were 12% off. In amorphous InGaZnO₄, ZnGa₂O₄ and ZnAl₂O₄, seven separations of O 1s from a metal's line, less the same in that metal's own oxide, were 92% (0.23 eV) off in r²SCAN, which misses that bar, though the sources themselves scatter by 0.1 to 0.3 eV. The shifts of metal–metal bonds in GaSe and InSe had the right sign and were 33% too small, but are too few for a test. No shift at a vacancy or a hydride was checked.", "series": "XPS shifts: added H atoms in amorphous Ga₂O₃", "cell": {"name": "cell 1, site 108", "atoms_with_no_defect": "Ga72 O108", "side_Å": 12.95, "film's_density_g/cm³": 5.26}, "charge": "+1", "hydrogen_is": "a hydroxyl", "atoms_within_4_Å_of_the_defect_or_described_below,_by_their_numbers_in_this_cell,_xyz_in_Å": "H 180: 0.00 0.00 0.00; O 149: 0.70 0.44 -0.52; O 150: -1.48 -0.52 0.71; Ga 33: 0.03 2.12 -1.02; Ga 55: -1.76 -1.52 -0.85; Ga 66: 2.44 -0.10 0.48; Ga 67: -1.94 1.24 1.44; Ga 61: -0.83 -1.57 2.17; O 146: -0.46 0.61 2.70; O 119: -1.07 2.57 0.44; O 108: -1.59 -0.43 -2.29; O 112: 2.22 -1.74 -0.31; O 144: 0.93 -2.02 2.03; O 129: 2.10 1.13 1.87; O 89: -0.75 -3.06 -0.77; O 130: 1.53 3.05 -0.59; O 109: -0.43 2.17 -2.77; Ga 28: -0.46 0.50 -3.54; Ga 70: 2.19 2.77 1.08; O 121: 3.54 0.95 -0.55; Ga 69: 1.19 0.77 3.47; Ga 30: 2.07 -3.16 0.88", "atoms": [{"line": "O 1s of atom 149", "is": "a hydroxyl's O", "neighbours_(and_how_many_O_each_metal_has)": "Ga at 1.88 Å (4 O), Ga at 2.08 Å (5 O); H at 0.977 Å", "from_the_defect_Å": 0.98, "in_the_perfect_film": "Ga at 1.85 Å (4 O), Ga at 1.85 Å (4 O), Ga at 2.25 Å (5 O)", "moved_from_there_Å": 0.47, "initial-state_shift_in_r²SCAN_eV": 0.35, "of_which_the_change_from_the_perfect_film_eV": 0.48, "shift_with_the_hole_eV": {"r²SCAN": 0.88, "LAK": 1.02, "HSE06": 0.89}}, {"line": "Ga 2p of atom 67", "is": "the most changed metal within 4 Å", "neighbours": "O at 1.87, 1.91, 1.94, 1.96 and 2.05 Å; nearest metal Ga at 2.93 Å", "from_the_defect_Å": 2.72, "in_the_perfect_film": "O at 1.87, 1.89, 1.89, 1.93 and 2.08 Å; nearest metal Ga at 2.92 Å", "moved_from_there_Å": 0.04, "initial-state_shift_in_r²SCAN_eV": 0.53, "of_which_the_change_from_the_perfect_film_eV": 0.35, "shift_with_the_hole_eV": {"r²SCAN": 0.53, "LAK": 0.56, "HSE06": 0.53}}], "other_atoms_within_4_Å": {"columns": "the atom (and its neighbours), its distance from the defect in Å, its initial-state shift in r²SCAN, and the change in that from the perfect film, in eV", "rows": ["O 150 (Ga3) 1.73 0.73 0.48", "Ga 33 (4 O) 2.35 0.21 0.08", "Ga 55 (4 O, was 5 O) 2.47 0.63 0.21", "Ga 66 (5 O, was 4 O) 2.49 -0.26 -0.16", "Ga 61 (5 O, was 4 O) 2.80 0.03 0.17", "O 146 (Ga4, was Ga3) 2.80 -0.12 0.13", "O 119 (Ga3) 2.82 0.66 0.11", "O 108 (Ga3) 2.83 0.36 0.33", "O 112 (Ga3) 2.84 -0.08 -0.07", "O 144 (Ga3) 3.01 -0.36 0.05", "O 129 (Ga3) 3.03 0.29 -0.31", "O 89 (Ga3) 3.24 0.87 0.13", "O 130 (Ga3) 3.47 0.16 -0.13", "O 109 (Ga3) 3.55 0.24 0.03", "Ga 28 (4 O) 3.61 0.32 0.13", "Ga 70 (4 O) 3.69 -0.15 -0.16", "O 121 (Ga3) 3.70 -0.65 -0.02", "Ga 69 (5 O, was 4 O) 3.75 0.18 -0.02", "Ga 30 (5 O) 3.88 -0.15 0.00"]}, "initial-state_shifts_in_r²SCAN_of_the_cell's_107_O_other_than_a_hydroxyl's": {"mean_change_from_the_perfect_film_of_the_11_within_4_Å_eV": 0.07, "greatest_eV": {"here": 0.87, "at_the_same_sites_in_the_perfect_film": 0.75}, "number_over_+0.8_eV": {"here": 1, "at_the_same_sites_in_the_perfect_film": 0}}, "rough_addition_to_the_shifts_beside_the_defect_if_it_were_alone,_with_no_background_or_free_carriers,_as_a_point_charge_in_the_film's_calculated_static_permittivity_eV": 0.23, "mean_seconds_for_one_hole_on_16_vCPUs,_with_the_last_two_starting_from_r²SCAN's_orbitals": {"the start in PBEsol": 186, "r²SCAN": 219, "LAK": 255, "HSE06": 1902}, "run_times": ["r²SCAN ground state, with core levels and field gradients, in VASP, 2 runs (180 to 181 atoms): 492 to 504 s each on 16 vCPUs (AMD EPYC).", "single points with a core hole in r²SCAN, then LAK, then HSE06, in VASP, 2 runs (181 atoms): 2,557 to 2,572 s each on 16 vCPUs (AMD EPYC).", "LAK ground state, with core levels and field gradients, in VASP (181 atoms): 597 s on 16 vCPUs (Intel Xeon).", "HSE06 ground state, with core levels and field gradients, in VASP (181 atoms): 3,359 s on 16 vCPUs (AMD EPYC)."]}